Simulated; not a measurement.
{"formula": "Mg3FePd12", "space_group": "P4/mmm", "property": "magnetocrystalline anisotropy and orbital moments", "method": {"name": "r²SCAN with spin–orbit coupling, in the projected form, by second variation, summed by tetrahedra", "program": "dft", "known_error": "On 20 ferromagnetic metals in our tests, given their measured structures and orders, it had the measured easy direction for 16 and the anisotropy constant within a factor of two for 10, but another order can reverse its sign. r²SCAN has no unique form for spins that can tilt. On 60 random magnets with small cells, in the DFT code but with smearing, older PAW data and coarser k-meshes, the spin–orbit part in its multicollinear form, which we trust less, differed from the projected form's by a median of 21%, and had the other sign for 6. In the projected form, second variation came within 10% of self-consistent runs for 56 of the 58 of those that had both."}, "notes": ["The anisotropy is for 0 K, and includes the dipolar energy. We haven't tested the orbital moments against measurements.", "An element's sites are numbered as they come in the structure.", "The remaining notes are on the crystal's structure and ground state.", "r²SCAN puts the magnetic metals Cr, Fe and Co too low in energy beside many of their compounds, so one that has been made can seem unstable, most of all where that element is among its competing phases.", "r²SCAN can give a metal moments that are too large, or that the real one lacks, and can choose the wrong order."], "caution": "The crystal's structure or ground state is in some doubt; see the notes after the results.", "values": {"anisotropy_constant_MJ_per_m3": -0.2, "anisotropy_energy_meV_per_magnetic_atom": -0.3, "easy_plane_at_right_angles_to": "c", "direction_is_clear_of_the_k_point_error": true, "field_that_turns_it_out_of_the_plane_T": 2.1, "spin_magnetisation_T": 0.23, "orbital_moments_μB": {"spins along c": {"Fe": 0.062, "Pd1": 0.003, "Pd2": 0.027, "Pd3": 0.006, "Pd4": 0.004, "Pd5": 0.026}, "spins along a": {"Fe": 0.058, "Pd1": 0.0, "Pd2": 0.026, "Pd3": 0.012, "Pd4": 0.004, "Pd5": 0.025}}}, "structure": {"cell": {"a": 3.912, "c": 15.667}, "sites": [["Mg", "1a", 0, 0, 0], ["Mg", "2g", 0, 0, 0.2525], ["Fe", "1b", 0, 0, 0.5], ["Pd", "1c", 0.5, 0.5, 0], ["Pd", "1d", 0.5, 0.5, 0.5], ["Pd", "2h", 0.5, 0.5, 0.2535], ["Pd", "4i", 0, 0.5, 0.1266], ["Pd", "4i", 0, 0.5, 0.3807]], "relaxed_in": "r²SCAN", "starting_structure": "a calculated one from the Alexandria database"}, "ground_state": {"method": "r²SCAN", "program": "dft", "energy_above_hull_meV_per_atom": 11, "magnetic_order": "ferromagnetic", "kind_of_order_is_decided_in_this_method": false}, "notes_on_the_results": {"notes": ["Spin–orbit coupling is added to the collinear state by second variation. In r²SCAN the spin moments within atomic spheres are Fe 3.55, Pd2 0.28, Pd3 0.10, Pd4 0.04, Pd5 0.24 μB.", "The spins lie in the plane at right angles to c. Along c they cost 0.297 meV per magnetic atom more, so K = −0.199 MJ/m³, to within about 0.039 from the k-points and how they are summed.", "In meV per magnetic atom, the energy along a less that along c is made of −0.172 from spin–orbit coupling in second variation with smearing, −0.052 from removing the smearing and −0.073 from the dipolar fields between the atoms (without a sample's shape). Half the change in each element's spin–orbit energy is Mg +0.000, Fe +0.028, Pd −0.175. That splits what two elements cause together equally between them, and would add up to the first part if second order were exact.", "Orbital moments are means over a site's atoms, projected on orthogonalised (Löwdin) atomic orbitals, in second variation, and positive where parallel to the atom's spin.", "As a magnet it has no easy axis, and so no magnetic hardness.", "The dipolar part is summed over the spin density of the run without spin–orbit coupling. It leaves out each atom's field on itself, taking an atom to be all the points that lie nearest to it.", "In its projected form, r²SCAN sees the spin density only along the direction that is being tested, so a tilt of the spins away from that direction has no exchange field.", "The finest k-mesh has 1,600 points. The directions' energies are summed on it by tetrahedra, which have no smearing but converge more slowly with the k-mesh. The density, the spin and orbital moments and the elements' shares have a Gaussian smearing of 0.1 eV. The PAW data and the cutoff, of 561 eV, are the defaults of the DFT code.", "The remaining notes are on the crystal's structure and ground state.", "The magnetic order is undecided, since the lowest states are too close to rank with confidence."]}, "run_times": {"this_property": ["r²SCAN single point (16 atoms, 200 k-points, spin-polarised): 29 s on 8 vCPUs (Intel Xeon).", "NumPy and SciPy, dipolar sum over the spin density: 7 s on 8 vCPUs (Intel Xeon).", "r²SCAN single point with force-theorem magnetic anisotropy, continued from the converged state (16 atoms, 200 k-points, 1,600-point k-mesh for the non-self-consistent bands, spin-polarised): 4.2 min on 8 vCPUs (Intel Xeon).", "Together these used 39 vCPU-minutes."]}}